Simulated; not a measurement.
{"formula": "Tl2O", "space_group": "R-3m", "property": "relaxed structure and ground state", "method": {"name": "LAK", "program": "VASP 6.6.1", "in_general": "The crystal is relaxed with density functional theory in VASP, a plane-wave PAW code, using LAK, a meta-GGA functional, with spin. DFT starts from a learned potential's guess (PET-MAD or PET-OMat) where that lies near the starting structure, and from the starting structure too where the guess goes far. A few collinear magnetic orders are tried wherever a moment survives, and the relaxation keeps the starting symmetry unless such an order lowers it. All this is at 0 K, for perfectly ordered crystals, without zero-point energy, spin–orbit coupling, a Hubbard U or long-range dispersion forces. VASP gives the energies, forces and stresses, and our own optimiser moves the atoms and the cell, with the stress corrected for the finite cutoff.", "caveats": ["Spin–orbit coupling, which is left out, may narrow this gap. In our tests on 202 insulators with thallium, pooled over methods from PBE and r²SCAN to hybrids and G₀W₀, it took 0.15 eV off the gap in the median, and up to 1.0."]}, "values": {"volume_Å3_per_atom": 26.52, "density_g_per_cm3": 8.87, "formation_energy_eV_per_atom": -0.761, "band_gap_eV": 1.11, "least_direct_gap_eV": 1.11, "magnetic_order": "none"}, "structure": {"cell": {"a": 3.663, "c": 41.08}, "sites": [["Tl", "6c", 0, 0, 0.1203], ["Tl", "6c", 0, 0, 0.2869], ["O", "6c", 0, 0, 0.4167]], "relaxed_in": "LAK", "starting_structure": "a measured one from the Crystallography Open Database", "before_relaxation": {"space_group": "R-3m", "cell": {"a": 3.516, "c": 37.84}, "sites": [["Tl", "6c", 0, 0, 0.123], ["Tl", "6c", 0, 0, 0.29], ["O", "6c", 0, 0, 0.417]]}}, "measured": ["Measured at an unlisted temperature: a = 3.516 Å and c = 37.840 Å (Sabrowsky, Zeitschrift für anorganische und allgemeine Chemie 381, 266, 1971; COD 1528007). The relaxed volume is 17.8% larger. In the measured cell, the relaxed fractional coordinates put every atom within 0.12 Å of its measured place. One Tl atom's 3 nearest O in the measured crystal lie at a mean of 2.54 Å, and in the relaxed one the same atoms lie at a mean of 2.60 Å. Either the calculation or the measurement may be at fault, since published coordinates are often much less sure than the cell."], "notes_on_the_results": {"notes": ["Relaxed Tl₂O: space group R-3m, 6 atoms in the primitive cell, 26.52 Å³ per atom, 8.87 g/cm³", "Neighbours: Tl1 has 3 O at 2.60 Å [TlO₃ trigonal pyramid]. Tl2 has 3 O at 2.60 Å [TlO₃ trigonal pyramid]. O has 6 Tl at 2.60 Å [OTl₆ octahedron]. The shortest Tl–Tl distance is 3.66 Å.", "The strongest bonds, judged by their lengths, form layers, and the shortest contact between those is Tl–Tl at 4.36 Å.", "Formation energy: −0.761 eV per atom, from hcp Tl (space group P6_3/mmc) and O₂ molecules.", "Magnetism: no moments survive from a start with parallel spins.", "Band gap (LAK): 1.11 eV, direct, at Γ. Spin–orbit coupling, which is left out, may narrow this gap. In our tests on 202 insulators with thallium, pooled over methods from PBE and r²SCAN to hybrids and G₀W₀, it took 0.15 eV off the gap in the median, and up to 1.0."]}, "run_times": {"this_calculation": ["VASP, LAK single point (6 atoms, 49 k-points, spin-polarised, light settings): 92 s on 4 vCPUs (AMD EPYC).", "The learned potential PET-OMat, finite-difference Hessian to precondition DFT's relaxation, 2 runs (6 atoms): 14 s each on 4 vCPUs (AMD EPYC).", "VASP, LAK relaxation, 2 runs (6 atoms): 6.2 min (49 k-points, 6 steps) and 7.5 min (128 k-points, 4 steps) on 4 vCPUs (AMD EPYC).", "VASP, LAK single point with band energies, 2 runs (6 atoms, 100 k-points): 4.3 min (bands at 42 k-points) and 9.4 min (bands at 131 k-points) on 4 vCPUs (AMD EPYC).", "Together these used 2.0 vCPU-hours."]}}